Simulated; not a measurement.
{"formula": "InP", "space_group": "F-43m", "property": "the optical frequencies, with the atoms that move in each", "method": {"name": "lattice dynamics at Γ, starting from the crystal as relaxed in AM05", "program": "VASP 6.6.1", "run_in": "AM05", "as_run": ["VASP calculated the vibrations at Γ from displacements in AM05, for the relaxed crystal."], "in_general": "The harmonic frequencies at the zone centre of the primitive cell are calculated in the ground state's own method and magnetic order, for a metal or an insulator. They leave out the longitudinal shift, anharmonicity and the rest of the zone, so they can't show that a crystal is stable. Against 15 or more crystals' measurements, r²SCAN's and HSE06's highest frequency was typically 2 or 3% off, more if soft. Our DFT code gives the force constants, or VASP the forces on displaced atoms, from which our own scripts take them. The scripts impose the crystal's symmetry and the acoustic sum rule, and find the modes."}, "notes": ["VASP calculated the vibrations at Γ from displacements in AM05, for the relaxed crystal."], "structure": {"cell": {"a": 5.886}, "sites": [["In", "4a", 0, 0, 0], ["P", "4c", 0.25, 0.25, 0.25]], "relaxed_in": "AM05", "starting_structure": "a measured one from the Crystallography Open Database"}, "values": {"lowest_optical_vibration_at_Γ_in_cm⁻¹": 294, "highest_vibration_at_Γ_without_the_longitudinal_shift_in_cm⁻¹": 294}, "notes_on_the_results": {"notes": ["Optical vibrations at Γ in cm⁻¹: 294 (×3). Its kinetic energy is 79% P and 21% In. In a polar crystal these are the transverse frequencies.", "Each element's frequency in cm⁻¹, if one of its atoms moved in every primitive cell, all in step, with the other atoms held, as a root mean square over sites and directions: In 136 and P 261. The root mean square of all the frequencies at Γ, with the three acoustic ones as zero, is 208 cm⁻¹."]}, "run_times": {"this_calculation": ["VASP, AM05 forces in one displaced cell for Γ phonons, 2 runs (2 atoms, 9×9×9 k-mesh): 22 to 26 s each on 16 vCPUs."]}}